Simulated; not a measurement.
{"formula": "Ba3CdRuO6", "space_group": "R-3c", "property": "refractive index and optical absorption", "method": {"name": "r²SCAN by independent particles, moved to HSE06's gap, without excitons, local fields, phonons or spin–orbit coupling", "program": "dft", "known_error": "We have no test on magnets, and in our tests on 54 other crystals with direct gaps over 1.2 eV, it missed the refractive index measured below the gap by 3% on average."}, "notes": ["The onsets share the error of HSE06's gap. In our one test on a magnet of a 4d or 5d metal HSE06's gap was about 2 eV wider than the measured one, and in 44 magnetic insulators of 3d metals it missed by 0.7 eV on average.", "Coordinates of k are in the reciprocal axes of the conventional cell.", "The remaining notes are on the crystal's structure and ground state.", "r²SCAN can choose the wrong magnetic order, or give one to a crystal that really has none."], "caution": "Some of these results are doubtful; see the notes after them.", "values": {"refractive_index_at_long_wavelengths": 2.21, "electronic_permittivity": 4.91, "refractive_index_at_589_nm": 2.83, "refractive_index_at_589_nm_by_polarisation": {"across c": 2.38, "along c": 3.73}, "birefringence_at_long_wavelengths": 0.293, "birefringence_at_589_nm": 1.367, "abbe_number": null, "onset_of_direct_absorption_at_1_per_μm_eV": 1.89, "onset_above_band_gap_eV": 0.12, "onset_of_direct_absorption_at_10_per_μm_eV": 2.1, "direct_absorption_at_589_nm_per_μm": 11, "efficiency_of_an_ideal_solar_cell_0.5_μm_thick_by_direct_absorption_percent": 15.6}, "structure": {"cell": {"a": 10.176, "c": 11.871}, "sites": [["Ba", "18e", 0.3604, 0, 0.25], ["Cd", "6a", 0, 0, 0.25], ["Ru", "6b", 0, 0, 0], ["O", "36f", 0.0168, 0.1663, 0.3958]], "relaxed_in": "r²SCAN", "starting_structure": "a guess, made by putting other elements into another crystal's structure, and relaxing or resizing it with learned potentials"}, "ground_state": {"method": "r²SCAN", "program": "dft", "energy_above_hull_meV_per_atom": 0, "magnetic_order": "ferromagnetic", "kind_of_order_is_decided_in_this_method": false}, "notes_on_the_results": {"notes": ["Every transition is moved up by 1.43 eV, which makes the least direct gap 1.79 eV, as in HSE06. The band gap in HSE06 is 1.77 eV, and without phonons nothing is absorbed between the two.", "The transition across r²SCAN's least direct gap, at the zone-boundary point k = (0.5, 0.5, 0), is forbidden or nearly so: its Kane energy 2|p|²/m is under 0.01 eV. No transition at that point up to 3.0 eV higher has a mean Kane energy of 1 eV.", "Some polarisation reaches 1 per μm at 1.84 eV, and at 1.95 eV all of them do, a spread of 0.10 eV. By axis, it is first reached at 1.87 eV across c and 1.94 eV along c. In between, the strongest absorption falls back to 1.6 per μm, at 1.94 eV.", "Up to 9 eV, the mean ε₂, smoothed by 0.1 eV, has peaks of 4.1 at 2.2 eV, 2.8 at 4.9 eV, 5.6 at 7.6 eV and 5.9 at 8.3 eV.", "Light of 589 nm lies above the direct gap, so the index there is the real part of a complex one, which we haven't tested and which can change fast with the wavelength. The mean index doesn't rise from 656 nm to 486, where it is 2.53 and 1.82, so it has no Abbe number.", "The mean indices, the absorption, its onsets and the efficiency are from n and k averaged over the three principal polarisations, whose permittivities are the eigenvalues of the complex tensor. The electronic permittivity is the mean of those eigenvalues in the static limit, and so needn't be the mean index squared. At 589 nm the three polarisations have indices of 2.36, 2.40 and 3.73, and coefficients 4πk/λ of 2.3, 6.1 and 23 per μm. The calculated state has less symmetry than the space group, so the principal polarisations aren't those that the space group singles out, and this spectrum is that of one domain. A figure across c is from ε averaged over that plane. The onsets that are given for single polarisations are for linear ones, which needn't be these. Where the polarisations differ much, a real film or powder can be far from their mean, depending on its grains' size and orientation.", "Sunlight (AM1.5G) offers 20.5 mA/cm² above the band gap of 1.77 eV, of which a film 500 nm thick on a mirror, with no reflection at its front, absorbs 11.6. With only the radiative loss of a perfect absorber with that gap, a film's efficiency would be 15.6%. That is as uncertain as the absorption near the edge.", "The shift exceeds the gap that it corrects, so the strength of the absorption near the edge is uncertain. Where that absorption is strong, the index is uncertain too, even at long wavelengths. In a magnet one shift for all transitions is crude, and those within an ion's own shell, which colour many such crystals, are missing. Its magnetic order, with its orbitals, has less symmetry than the given structure, and so adds to any difference between polarisations. Domains, or warmth, would average that part out.", "The order of its orbitals, or a slight distortion, splits polarisations that the given structure makes alike, so the spread of the onsets is unsure, and the birefringence may owe something to that order.", "HSE06 can hold up moments and open a false gap in a compound of a 4d or 5d metal that is really a metal, as many ruthenates and molybdates are.", "The remaining notes are on the crystal's structure and ground state.", "The magnetic order is undecided, since the lowest states are too close to rank with confidence.", "A distortion to a lower symmetry strains the crystal by up to 1.4% and shifts atoms by up to 0.07 Å, which is averaged out in the structure that is given.", "Without a U, the gap in r²SCAN of a compound with moments on an open d shell can be several times too narrow.", "The ground state leaves out spin–orbit coupling, which is strong on Ru, and can change or remove the moments, and with them the order and any gap."]}, "run_times": {"this_property": ["HSE06 single point with band energies (22 atoms, 3×3×3 k-mesh, bands at 8 k-points, spin-polarised): 2.0 min on 16 vCPUs (Intel Xeon).", "r²SCAN single point with independent-particle optics (22 atoms, 120 k-points, 60-point k-mesh for the optics, 217 bands, k·p interpolation between the k-points, spin-polarised): 95 s on 16 vCPUs (Intel Xeon).", "r²SCAN single point with independent-particle optics (22 atoms, 120 k-points, 1 k-point for the optics, 66 empty bands, spin-polarised): 89 s on 16 vCPUs (Intel Xeon).", "Together these used 81 vCPU-minutes."]}}